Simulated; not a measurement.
{"formula": "MnNiPd2", "space_group": "I4/mmm", "property": "altermagnetism and spin splitting", "method": {"name": "r²SCAN", "program": "dft", "known_error": "Its classing of a given order agreed with a second analysis for all 137 antiferromagnets in our tests, so it is as sure as the calculated order and structure."}, "notes": ["The remaining notes are on the crystal's structure and ground state.", "r²SCAN can give a metal moments that are too large, or that the real one lacks, and can choose the wrong order."], "structure": {"cell": {"a": 3.946, "c": 7.097}, "sites": [["Mn", "2a", 0, 0, 0], ["Ni", "2b", 0, 0, 0.5], ["Pd", "4d", 0, 0.5, 0.25]], "relaxed_in": "r²SCAN", "starting_structure": "a calculated one from the Alexandria database"}, "values": {"is_altermagnet": false, "largest_spin_moment_within_a_sphere_μB": 4.07}, "ground_state": {"method": "r²SCAN", "program": "dft", "energy_above_hull_meV_per_atom": 93, "magnetic_order": "antiferromagnetic"}, "notes_on_the_results": {"notes": ["In the calculated order, spins are opposed in half of the Mn–Ni pairs at 2.79 Å and in none at 3.55 Å. The real crystal's pattern can be another.", "It isn't an altermagnet, since a translation takes one spin's atoms to the other's, which makes the two spins' bands the same at every k-point. None of the orders that were searched is one."]}}